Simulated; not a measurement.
{"title": "SnF₂ leaving (*Si)₂(*SiF)SnF, with its neighbour's F, on Si(100)-(2×1), with one F on each dimer atom", "sort": "elimination of a divalent product", "process": "chemical etching, by neutral molecules or atoms in a vacuum, with no ions, light or solvent", "equation": "(*Si)₂(*SiF)SnF → the surface without it + SnF₂(g)", "notation": "A star marks an atom that is bound to the rest of the solid, a dot a dangling bond, and (g) one molecule or atom in the gas.", "surface": "Si(100)-(2×1), with one F on each dimer atom. Sn took the place of the reacting Si atom.", "series": [{"series": "A surface atom takes its neighbour's end group and leaves with two (the surface: Si(100)-(2×1), with one F on each dimer atom; the site: 1; the atom's end groups: F; the atom's bonds to the solid: 3; the group that moves: F)", "what_changes": "the reacting element", "here": "Sn"}, {"series": "A surface atom takes its neighbour's end group and leaves with two (the surface: Si(100)-(2×1), with one X on each dimer atom; the site: 1; the atom's end groups: X; the atom's bonds to the solid: 3; the reacting element: Sn; the group that moves: X)", "what_changes": "the halogen X", "here": "F"}], "method": {"slab": "The slab was cut from the bulk crystal, with 7 atomic layers and an H-capped back. The lowest 2 layers and their H are held. For this record DFT relaxed all but the 32 held atoms of the slab's 80 (SnSi₅₅H₁₆F₈), in a periodic cell of 10.87 by 10.87 Å at 90° (1.18 nm²) that is 25 Å high. The cell's sides and the held atoms' places were set beforehand, with our DFT code, another plane-wave PAW code.", "dft": "Plane-wave PAW DFT in VASP 6.6.1, with a cutoff of 500 eV, a 2×2 mesh of k-points shifted from Γ by 0.5 and 0.5 of a step, Gaussian smearing of 0.01 eV and a dipole correction. Each gas is one molecule in a box, at the same cutoff. The PAW datasets are VASP's F_GW_new, H_GW, Si and Sn_d, whose projectors are applied in real space on slabs. Structures were converged on r²SCAN+rVV10's own forces, to 0.03 eV/Å unless a doubt says otherwise, by our optimiser, in which a learned potential only chooses the next point. Each energy is then a single point from a fresh start, with its total moment held at a whole number. Where a closed shell on a slab had orbitals that polarise easily, or a narrow gap, a start with opposed moments was tried too, and a triplet if that won, if the gap was narrow or, in r²SCAN+rVV10, if one atom had filled and empty levels close together. A molecule with a small gap was tried at other total moments. Other methods began from r²SCAN+rVV10's moments, and on a slab kept an open shell's total. The lowest state is given, and that search can miss a lower one. The values in HSE06-D3(BJ), rev-vdW-DF2 and RPBE are such single points on r²SCAN+rVV10's structures, and not those methods' own minima or saddles. RPBE has no dispersion term, so can put a state that dispersion binds, as it does a large adsorbed molecule, far too high. Short launches in RPBE start each run, seed its spins, and print the charges of r²SCAN+rVV10's orbitals, which they then hold still. Their energies and forces, of which VASP can warn, aren't used. HSE06's exact exchange is on VASP's coarser grid (PRECFOCK = Fast), which by an estimate puts about 1% of such cases off by 0.02 to 0.05 eV, or over 10% of a small value.", "search": "Paths were searched with the potential PET-MAD (PET-MAD-S 1.6, learned from r²SCAN without spin), with D3(BJ) added. From 3 choices of reacting atoms it relaxed 290 poses with the bonds half made, tried to climb from 28 of them to saddles, and drove the bonds from 30 other starts, and found 4 paths, repeats included. The choices were of these sorts: directly; with the two other neighbours drawn together; with the giver drawn towards the vacancy. 3 of the lowest paths were then tried in DFT. A path, or another reaction altogether, may exist. Beside those counts, a second search from 30 new starts, with another learned potential, offered DFT two further paths. The lowest product was also sought by a second search, from new starts.", "zero_point_terms": "They are harmonic, from the vibrations of 14 atoms at and around the reacting bonds, with all the others held. DFT's are from central differences of 0.03 Å, which soften the turning of an X–H, so that a free H₂'s or HF's reads up to about 200i cm⁻¹. "}, "known_errors": ["Against seven measured activation energies of eliminations from silanes, halodisilanes and germanes in the gas, r²SCAN+rVV10 with zero-point terms was off by 0.18 eV on average (8%), and missed our mark on the changes between like reactions (0.28 eV off, or about 100% of their mean size). On those molecules ωB97M-V (7%) and CCSD(T) (5%) met our marks. Taking SiF₂, SiCl₂, GeCl₂ or GeBr₂ out of a whole dimer on a perfect (100) terrace needed about twice the energy that their measured desorption temperatures imply (2.1 eV or 93% more, for an assumed prefactor of 10¹⁴ per second), which missed our mark, so a real face probably loses them by another route. These checks, and any counts of repeated searches, are from calculations in our DFT code, another code. The quickest 26 of 28 steps that were searched afresh in both codes had the same sort of outcome, though in one a search found only a part of the path. Their r²SCAN+rVV10 barriers and other energies differed by a mean 0.018 eV (under 2%), and by at most 0.05 eV but for two reaction energies (0.13 and 0.28 eV), whose searches probably found different products. The other 2 weren't compared.", "In a random 44 steps with a whole barrier, a harder search from another seed moved that by a mean 0.04 eV (3%), and lowered no highest saddle by over 0.05 eV, but in two it found only a barrier 0.3 or 0.5 eV (5 or 48%) higher. Of eight with a partial or stray path, it lowered one by 1.05 eV (75% of those barriers' mean). Of 11 with no barrier, it gave a saddle in one. ", "Energies are electronic ones, extrapolated to no smearing, with no zero-point, thermal or entropy terms and no spin–orbit coupling. They hold for this slab and coverage, and the slab's size wasn't varied for this case."], "doubts": ["This takes an atom from a perfect terrace, and leaves its neighbour stranded beside the vacancy. On a real face that neighbour can move away, and atoms at steps and defects can leave first, which weren't calculated."], "reacting_bonds": {"mechanism_searched": "The reacting Sn atom takes F from a neighbour to which it's bonded, and parts from all three of its neighbours.", "where_the_product's_search_began": "directly", "bonds_to_form": ["Sn49–F76"], "bonds_to_break": ["Si52–F76", "Sn49–Si41", "Sn49–Si48", "Sn49–Si52"]}, "outcome": "No path for this step was found, so the barrier is unknown. The search ended thus: “The search hadn't ended after 290 DFT calculations.” The product is the lowest that a separate search with the potential found, relaxed by DFT.", "values": [{"quantity": "barrier", "definition": "No path was found.", "eV": null}, {"quantity": "reaction energy", "definition": "The energy of the products apart less that of the surface before the step. It's negative where the step releases energy. The surface after is the lowest of 3 relaxed forms.", "eV": {"r²SCAN+rVV10": 4.63, "HSE06-D3(BJ)": 4.76, "rev-vdW-DF2": 3.79, "RPBE": 3.18}, "agreement": "The slab's 3 methods with dispersion agree on the sign, and span 0.97 eV, or 21% of r²SCAN+rVV10's value. RPBE, without dispersion, has the same sign as r²SCAN+rVV10.", "zero_point_term_to_add_eV": {"r²SCAN+rVV10": -0.12}}], "states": {"about": "All of these are r²SCAN+rVV10's, unless a key names another method. An atom's number is its place in the cell, and a bonded neighbour is any atom within about 1.3 times the sum of the covalent radii, which at a saddle can be a mere contact. Energies count from the surface before the step, with any arriving gas far away. A slab's gap and edges are those of the whole thin slab at its k-points, surface states and underside included, so they aren't the material's own. Those points omit Γ, so they can overstate even the slab's gap, and serve only to compare states. Where a molecule has no bound empty level, its LUMO is a state of its box. The dipole is the whole cell's, and is positive where its positive end is on top. Bader's charges are left out where their basins were doubtful, and on a slab with covalent bonds between like atoms, where their signs can mislead. Hirshfeld's are on another scale, and are usually several times smaller. ", "in_order": [{"state": "the surface before the step", "is": "a minimum", "energy_eV": 0.0, "lengths_Å": {"Sn49–F76": 3.63, "Si52–F76": 1.6, "Sn49–Si41": 2.57, "Sn49–Si48": 2.57, "Sn49–Si52": 2.64}, "bonded_neighbours_Å": {"Si41": "Si50 2.33, Si34 2.36, Si37 2.36, Sn49 2.57", "Si48": "Si56 2.33, Si33 2.36, Si36 2.36, Sn49 2.57", "Sn49": "F73 1.93, Si41 2.57, Si48 2.57, Si52 2.64", "Si52": "F76 1.60, Si44 2.35, Si43 2.35, Sn49 2.64", "F76": "Si52 1.60"}, "hirshfeld_charges_e": {"Si41": -0.03, "Si48": -0.03, "Sn49": 0.31, "Si52": 0.19, "F76": -0.18}, "gap_eV": {"r²SCAN+rVV10": 1.4, "HSE06-D3(BJ)": 1.84}, "band_edges_from_the_vacuum_eV": {"r²SCAN+rVV10": {"highest_filled": -6.86, "lowest_empty": -5.47}, "HSE06-D3(BJ)": {"highest_filled": -7.2, "lowest_empty": -5.36}}, "dipole_e_Å": -1.14}, {"state": "the surface after the step", "is": "a minimum", "bonded_neighbours_Å": {"Si41": "Si37 2.36, Si34 2.38, Si50 2.46", "Si48": "Si36 2.36, Si33 2.38, Si56 2.46", "Si52": "Si44 2.36, Si43 2.36"}, "hirshfeld_charges_e": {"Si41": 0.02, "Si48": 0.02, "Si52": 0.09}, "gap_eV": {"r²SCAN+rVV10": 0.75, "HSE06-D3(BJ)": 1.12}, "band_edges_from_the_vacuum_eV": {"r²SCAN+rVV10": {"highest_filled": -6.37, "lowest_empty": -5.62}, "HSE06-D3(BJ)": {"highest_filled": -6.64, "lowest_empty": -5.52}}, "dipole_e_Å": -0.81}, {"state": "the leaving gas", "is": "a molecule of SnF₂", "lengths_Å": {"Sn49–F76": 1.94}, "bonded_neighbours_Å": {"Sn49": "F76 1.94, F73 1.94", "F76": "Sn49 1.94"}, "hirshfeld_charges_e": {"Sn49": 0.64, "F76": -0.32}, "homo_lumo_gap_eV": {"r²SCAN+rVV10": 4.4, "HSE06-D3(BJ)": 5.17}}]}, "structures": {"about": "Positions in Å of the reacting groups and the atoms that hold them, with the vacuum along +z. The minima and saddles are r²SCAN+rVV10's. The slab is periodic in its plane, so two bonded atoms may be printed a cell apart.", "the surface before the step": "Si33 -0.02 5.44 12.45; Si34 2.72 8.18 12.45; Si36 2.71 2.73 12.28; Si37 5.43 5.44 12.28; Si41 4.19 6.84 13.72; Si43 4.03 1.40 13.73; Si44 6.76 4.13 13.73; Si48 1.31 3.97 13.72; Sn49 3.23 4.92 15.13; Si50 5.98 7.69 14.93; Si52 5.10 3.06 15.00; Si56 0.46 2.17 14.93; F73 2.70 5.46 16.92; F76 5.64 2.53 16.41", "the surface after the step": "Si33 0.02 5.48 12.46; Si34 2.68 8.14 12.46; Si36 2.77 2.79 12.28; Si37 5.37 5.38 12.27; Si41 3.83 6.46 13.71; Si43 4.13 1.45 13.72; Si44 6.70 4.03 13.72; Si48 1.69 4.33 13.71; Si50 5.73 7.47 14.90; Si52 4.78 3.37 14.91; Si56 0.68 2.42 14.90"}, "run_times": ["r²SCAN+rVV10 relaxation in VASP, with the learned potential PET-MAD choosing the steps, 2 runs (80 atoms): 770 to 853 s each on 16 vCPUs (AMD EPYC).", "r²SCAN+rVV10 single point in VASP, after a rough start in RPBE, 7 runs (77 to 80 atoms): 270 to 1,423 s each on 32 vCPUs (AMD EPYC, Intel Xeon).", "search for the step's paths with the learned potential PET-MAD and D3(BJ), 2 runs (80 atoms): 2,292 to 6,344 s each on 16 vCPUs (AMD EPYC, Intel Xeon).", "starts for a second search with the learned potential PET-MAD and D3(BJ), 2 runs (80 atoms): 201 to 221 s each on 8 vCPUs (AMD EPYC).", "searches for saddles and their ends with a learned potential, and not DFT, 2 runs (80 atoms): 46 to 245 s each on one shared H100.", "r²SCAN+rVV10 search for saddles and their ends in VASP, with the learned potential PET-MAD choosing the steps, 2 runs (80 atoms): 86,602 to 86,784 s each on 32 vCPUs (AMD EPYC, Intel Xeon).", "search for the lowest product with the learned potential PET-MAD and D3(BJ) (80 atoms): 119 s on 16 vCPUs (Intel Xeon).", "first guesses at the step's saddles with the learned potential PET-MAD and D3(BJ) (80 atoms): 164 s on 16 vCPUs (Intel Xeon).", "relaxations with a learned potential, and not DFT (77 atoms): 5 s on one shared H100.", "checks of the proposed structures with the learned potential PET-MAD and D3(BJ) (80 atoms): 19 s on 8 vCPUs (AMD EPYC).", "r²SCAN+rVV10 relaxation in VASP, with the learned potential PET-MAD choosing the steps, 4 runs (77 atoms): 305 to 670 s each on 32 vCPUs (AMD EPYC).", "r²SCAN+rVV10 relaxation of a molecule in VASP, with the learned potential PET-MAD choosing the steps (3 atoms): 104 s on 8 vCPUs (Intel Xeon).", "r²SCAN+rVV10 single point of a molecule in VASP, after a rough start in RPBE (3 atoms): 101 s on 8 vCPUs (Intel Xeon).", "rev-vdW-DF2 single point of a molecule in VASP, after a rough start in RPBE (3 atoms): 115 s on 8 vCPUs (Intel Xeon).", "RPBE single point of a molecule in VASP, after a rough start in RPBE (3 atoms): 18 s on 8 vCPUs (Intel Xeon).", "HSE06-D3(BJ) single point of a molecule in VASP, after a rough start in RPBE (3 atoms): 25 s on 8 vCPUs (Intel Xeon).", "rev-vdW-DF2 single point in VASP, after a rough start in RPBE, 2 runs (77 to 80 atoms): 380 to 928 s each on 16 vCPUs (AMD EPYC).", "RPBE single point in VASP, after a rough start in RPBE, 2 runs (77 to 80 atoms): 255 to 599 s each on 16 vCPUs (AMD EPYC).", "HSE06-D3(BJ) single point in VASP, after a rough start in RPBE, 2 runs (77 to 80 atoms): 584 to 781 s each on 32 vCPUs (AMD EPYC, Intel Xeon).", "r²SCAN+rVV10 force constants by finite differences in VASP, 2 runs (77 to 80 atoms): 6,887 to 7,808 s each on 32 vCPUs (AMD EPYC).", "r²SCAN+rVV10 force constants by finite differences in VASP (3 atoms): 423 s on 8 vCPUs (Intel Xeon).", "single points on a second search's paths with the learned potential PET-MAD and D3(BJ) (80 atoms): 51 s on 4 vCPUs (AMD EPYC)."]}